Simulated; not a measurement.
{"formula": "LaHfF7", "space_group": "P2_1", "property": "infrared spectrum", "method": {"name": "r²SCAN, from the harmonic vibrations at Γ and the Born charges", "program": "dft", "known_error": "In our tests of r²SCAN on 200 measured infrared and Raman lines of 41 crystals, half of the frequencies were within 1.6% and nine in ten within 7%, soft ones worst, but no intensity was compared with a measurement."}, "notes": ["By symmetry, the optical modes are 26A + 25B, seen in both Raman and infrared spectra.", "Only a few kinds of bond are examined in naming a mode's motion, so it may also stretch others.", "The lines are at their harmonic, transverse frequencies. Stability away from Γ wasn't calculated. Intensities are areas, averaged over directions and for a mole of the formula as it's written. A relative one has the largest as 100. Brackets give the direction of the field that is absorbed. Only the main shares of the kinetic energy are given.", "The values leave out spin–orbit coupling.", "The remaining notes are on the crystal's structure and ground state.", "The gap of a halide in r²SCAN is typically 25 to 35% too narrow, by our tests."], "values": {"infrared_active_lines": 51, "strongest_line_cm-1": 465, "its_intensity_km_per_mol": 702, "total_intensity_km_per_mol": 3303, "highest_polar_longitudinal_frequency_cm-1": 632, "lines": [{"frequency_cm-1": 34, "symmetry": "A (∥ b)", "relative_intensity": 0, "raman_active": true, "kinetic_energy": "F 94%", "motion": "turns HfF₆ groups"}, {"frequency_cm-1": 37, "symmetry": "B (⊥ b)", "relative_intensity": 0, "raman_active": true, "kinetic_energy": "F 95%", "motion": "turns HfF₆ groups"}, {"frequency_cm-1": 50, "symmetry": "A (∥ b)", "relative_intensity": 0, "raman_active": true, "kinetic_energy": "Hf 46%, F 30%, La 25%", "motion": "shifts HfF₆ groups"}, {"frequency_cm-1": 57, "symmetry": "B (⊥ b)", "relative_intensity": 0, "raman_active": true, "kinetic_energy": "Hf 45%, F 45%", "motion": "shifts HfF₆ groups"}, {"frequency_cm-1": 70, "symmetry": "A (∥ b)", "relative_intensity": 0, "raman_active": true, "kinetic_energy": "F 69%, La 22%"}, {"frequency_cm-1": 70, "symmetry": "B (⊥ b)", "relative_intensity": 0, "raman_active": true, "kinetic_energy": "F 96%", "motion": "turns HfF₆ groups"}, {"frequency_cm-1": 89, "symmetry": "A (∥ b)", "relative_intensity": 0, "raman_active": true, "kinetic_energy": "F 47%, Hf 41%"}, {"frequency_cm-1": 101, "symmetry": "A (∥ b)", "relative_intensity": 1, "raman_active": true, "kinetic_energy": "F 82%"}, {"frequency_cm-1": 114, "symmetry": "A (∥ b)", "relative_intensity": 1, "raman_active": true, "kinetic_energy": "F 86%", "motion": "bends HfF₆ groups"}, {"frequency_cm-1": 120, "symmetry": "B (⊥ b)", "relative_intensity": 0, "raman_active": true, "kinetic_energy": "F 80%"}, {"frequency_cm-1": 125, "symmetry": "B (⊥ b)", "relative_intensity": 0, "raman_active": true, "kinetic_energy": "F 65%, La 28%", "motion": "bends HfF₆ groups"}, {"frequency_cm-1": 128, "symmetry": "A (∥ b)", "relative_intensity": 0, "raman_active": true, "kinetic_energy": "F 94%"}, {"frequency_cm-1": 129, "symmetry": "A (∥ b)", "relative_intensity": 6, "raman_active": true, "kinetic_energy": "F 70%, La 23%"}, {"frequency_cm-1": 129, "symmetry": "B (⊥ b)", "relative_intensity": 1, "raman_active": true, "kinetic_energy": "F 82%", "motion": "bends HfF₆ groups"}, {"frequency_cm-1": 138, "symmetry": "A (∥ b)", "relative_intensity": 6, "raman_active": true, "kinetic_energy": "F 76%, La 21%"}, {"frequency_cm-1": 140, "symmetry": "B (⊥ b)", "relative_intensity": 10, "raman_active": true, "kinetic_energy": "F 49%, La 30%, Hf 21%"}, {"frequency_cm-1": 141, "symmetry": "A (∥ b)", "relative_intensity": 7, "raman_active": true, "kinetic_energy": "F 60%, La 36%"}, {"frequency_cm-1": 147, "symmetry": "B (⊥ b)", "relative_intensity": 8, "raman_active": true, "kinetic_energy": "F 87%", "motion": "turns HfF₆ groups"}, {"frequency_cm-1": 149, "symmetry": "B (⊥ b)", "relative_intensity": 3, "raman_active": true, "kinetic_energy": "F 77%", "motion": "bends HfF₆ groups"}, {"frequency_cm-1": 152, "symmetry": "A (∥ b)", "relative_intensity": 3, "raman_active": true, "kinetic_energy": "F 72%, Hf 21%", "motion": "bends HfF₆ groups"}, {"frequency_cm-1": 158, "symmetry": "B (⊥ b)", "relative_intensity": 34, "raman_active": true, "kinetic_energy": "F 67%, La 33%"}, {"frequency_cm-1": 170, "symmetry": "A (∥ b)", "relative_intensity": 7, "raman_active": true, "kinetic_energy": "F 85%", "motion": "bends HfF₆ groups"}, {"frequency_cm-1": 178, "symmetry": "B (⊥ b)", "relative_intensity": 13, "raman_active": true, "kinetic_energy": "F 80%, La 20%", "motion": "bends HfF₆ groups"}, {"frequency_cm-1": 186, "symmetry": "A (∥ b)", "relative_intensity": 4, "raman_active": true, "kinetic_energy": "F 78%, La 22%"}, {"frequency_cm-1": 192, "symmetry": "B (⊥ b)", "relative_intensity": 10, "raman_active": true, "kinetic_energy": "F 88%"}, {"frequency_cm-1": 201, "symmetry": "A (∥ b)", "relative_intensity": 1, "raman_active": true, "kinetic_energy": "F 59%, Hf 29%", "motion": "bends HfF₆ groups"}, {"frequency_cm-1": 206, "symmetry": "B (⊥ b)", "relative_intensity": 6, "raman_active": true, "kinetic_energy": "F 68%, Hf 25%", "motion": "bends HfF₆ groups"}, {"frequency_cm-1": 220, "symmetry": "B (⊥ b)", "relative_intensity": 1, "raman_active": true, "kinetic_energy": "F 63%, Hf 20%, La 17%", "motion": "bends HfF₆ groups"}, {"frequency_cm-1": 223, "symmetry": "A (∥ b)", "relative_intensity": 1, "raman_active": true, "kinetic_energy": "F 97%", "motion": "bends HfF₆ groups"}, {"frequency_cm-1": 226, "symmetry": "B (⊥ b)", "relative_intensity": 0, "raman_active": true, "kinetic_energy": "F 59%, La 26%", "motion": "bends HfF₆ groups"}, {"frequency_cm-1": 235, "symmetry": "A (∥ b)", "relative_intensity": 0, "raman_active": true, "kinetic_energy": "F 67%, La 23%", "motion": "bends HfF₆ groups"}, {"frequency_cm-1": 245, "symmetry": "B (⊥ b)", "relative_intensity": 0, "raman_active": true, "kinetic_energy": "F 95%", "motion": "bends HfF₆ groups"}, {"frequency_cm-1": 248, "symmetry": "A (∥ b)", "relative_intensity": 0, "raman_active": true, "kinetic_energy": "F 88%", "motion": "bends HfF₆ groups"}, {"frequency_cm-1": 254, "symmetry": "B (⊥ b)", "relative_intensity": 0, "raman_active": true, "kinetic_energy": "F 91%", "motion": "bends HfF₆ groups"}, {"frequency_cm-1": 262, "symmetry": "A (∥ b)", "relative_intensity": 0, "raman_active": true, "kinetic_energy": "F 99%", "motion": "bends HfF₆ groups"}, {"frequency_cm-1": 268, "symmetry": "B (⊥ b)", "relative_intensity": 2, "raman_active": true, "kinetic_energy": "F 99%", "motion": "bends HfF₆ groups"}, {"frequency_cm-1": 273, "symmetry": "A (∥ b)", "relative_intensity": 1, "raman_active": true, "kinetic_energy": "F 65%, La 24%", "motion": "bends HfF₆ groups"}, {"frequency_cm-1": 341, "symmetry": "A (∥ b)", "relative_intensity": 20, "raman_active": true, "kinetic_energy": "F 95%", "motion": "stretches La–F"}, {"frequency_cm-1": 397, "symmetry": "B (⊥ b)", "relative_intensity": 26, "raman_active": true, "kinetic_energy": "F 96%", "motion": "stretches La–F"}, {"frequency_cm-1": 448, "symmetry": "A (∥ b)", "relative_intensity": 75, "raman_active": true, "kinetic_energy": "F 88%", "motion": "stretches Hf–F antisymmetrically"}, {"frequency_cm-1": 448, "symmetry": "B (⊥ b)", "relative_intensity": 29, "raman_active": true, "kinetic_energy": "F 87%", "motion": "stretches Hf–F antisymmetrically"}, {"frequency_cm-1": 459, "symmetry": "B (⊥ b)", "relative_intensity": 66, "raman_active": true, "kinetic_energy": "F 88%", "motion": "stretches Hf–F antisymmetrically"}, {"frequency_cm-1": 462, "symmetry": "A (∥ b)", "relative_intensity": 20, "raman_active": true, "kinetic_energy": "F 86%", "motion": "stretches Hf–F antisymmetrically"}, {"frequency_cm-1": 465, "symmetry": "B (⊥ b)", "relative_intensity": 100, "raman_active": true, "kinetic_energy": "F 87%", "motion": "stretches Hf–F antisymmetrically"}, {"frequency_cm-1": 470, "symmetry": "A (∥ b)", "relative_intensity": 0, "raman_active": true, "kinetic_energy": "F 85%", "motion": "stretches Hf–F antisymmetrically"}, {"frequency_cm-1": 479, "symmetry": "A (∥ b)", "relative_intensity": 0, "raman_active": true, "kinetic_energy": "F 99%", "motion": "stretches Hf–F antisymmetrically"}, {"frequency_cm-1": 485, "symmetry": "B (⊥ b)", "relative_intensity": 0, "raman_active": true, "kinetic_energy": "F 100%", "motion": "stretches Hf–F antisymmetrically"}, {"frequency_cm-1": 489, "symmetry": "A (∥ b)", "relative_intensity": 0, "raman_active": true, "kinetic_energy": "F 100%", "motion": "stretches Hf–F antisymmetrically"}, {"frequency_cm-1": 574, "symmetry": "B (⊥ b)", "relative_intensity": 0, "raman_active": true, "kinetic_energy": "F 99%", "motion": "stretches Hf–F antisymmetrically"}, {"frequency_cm-1": 617, "symmetry": "B (⊥ b)", "relative_intensity": 0, "raman_active": true, "kinetic_energy": "F 100%", "motion": "stretches Hf–F symmetrically"}, {"frequency_cm-1": 632, "symmetry": "A (∥ b)", "relative_intensity": 0, "raman_active": true, "kinetic_energy": "F 100%", "motion": "stretches Hf–F symmetrically"}]}, "structure": {"cell": {"a": 6.344, "b": 5.887, "c": 8.525, "beta": 102.42}, "sites": [["La", "2a", 0.159, 0, 0.1879], ["Hf", "2a", 0.3097, 0.0101, 0.7233], ["F", "2a", 0.0704, 0.7851, 0.7126], ["F", "2a", 0.063, 0.6757, 0.0294], ["F", "2a", 0.1035, 0.2719, 0.7071], ["F", "2a", 0.2638, 0.0006, 0.4841], ["F", "2a", 0.3539, 0.0195, 0.9629], ["F", "2a", 0.4584, 0.7428, 0.2702], ["F", "2a", 0.459, 0.2719, 0.257]], "relaxed_in": "r²SCAN", "starting_structure": "a calculated one from the Materials Project"}, "ground_state": {"method": "r²SCAN", "program": "dft", "energy_above_hull_meV_per_atom": 27, "magnetic_order": "none"}, "notes_on_the_results": {"notes": ["The Born charges, as means over directions and each element's atoms, are 4.19 for La, 4.73 for Hf and −1.27 for F. A line's dipole needn't follow from the mean Born charges, since their principal values run from −2.73 to −0.60 for F."]}, "run_times": {"this_property": ["r²SCAN DFPT Γ-point phonons, permittivity and Born charges with their ground state (18 atoms, 36 k-points, further k-points of its own for the field's response): 44 s on 16 vCPUs (AMD EPYC)."]}}